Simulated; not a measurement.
{"formula": "Ba2LaPt", "space_group": "Amm2", "property": "magnetic ground state among collinear orders", "method": {"name": "r²SCAN+rVV10", "program": "dft", "known_error": "On metals with no moment on V to Ni or in an f shell in our tests, it told rightly whether a magnet has a net moment or is an antiferromagnet in 4 of 7, gave moments to 7 of 18 that have no magnetic order, and made weak magnets' moments several times too large. Its competing phases and elements may have used any of our builds. Put on one zero, their energies agreed within 0.13 meV per atom in nine of ten, but about one magnetic run in fifty ended in another state."}, "notes": ["The moments are spins alone, and a site's is that within a sphere whose radius is about 0.4 of its atom's shortest bond.", "A label such as Ba2 counts that element's sites, in the structure's order.", "The values with spin–orbit coupling rest on a further run, with no atom moved and the spins started along c. All the others leave it out."], "caution": "Some of these results are doubtful; see the notes after them.", "values": {"magnetic_order": "ferromagnetic", "kind_of_order_is_decided_in_this_method": false, "net_moment_μB_per_formula_unit": 0.18, "magnetisation_T": 0.012, "site_moments_μB": {"Ba2": 0.03}, "spin_polarisation_at_fermi_level_percent": -4, "with_spin_orbit": {"net_spin_moment_μB_per_formula_unit": 0.14}, "without_it_on_the_same_k_points": {"net_spin_moment_μB_per_formula_unit": 0.18}, "list_of_orders": [{"order": "parallel spins", "energy_meV_per_magnetic_atom": 0}, {"order": "no moments", "energy_meV_per_magnetic_atom": 18.2}]}, "structure": {"cell": {"a": 4.009, "b": 4.313, "c": 19.721}, "sites": [["Ba", "2a", 0, 0, 0], ["Ba", "2b", 0.5, 0, 0.3112], ["La", "2a", 0, 0, 0.6594], ["Pt", "2b", 0.5, 0, 0.1443]], "relaxed_in": "r²SCAN+rVV10", "starting_structure": "a calculated one from the Alexandria database"}, "ground_state": {"method": "r²SCAN+rVV10", "program": "dft", "energy_above_hull_meV_per_atom": 97}, "notes_on_the_results": {"notes": ["By their coarse meshes of k-points, the list's energies can be several meV off.", "The polarisation is averaged over about 0.1 eV, and is negative since it favours the minority spin.", "Another structure of this formula, one from Alexandria in space group P4/nmm, lies 74 meV per atom below the crystal.", "The magnetic order is undecided, since a rougher run with opposed spins, which are slight within the atomic spheres, ended near or below parallel spins and wasn't followed up. The values are for the lowest of the other states. DFT often gives a metal weak moments that the real one lacks, so this one's may not be real.", "No state is clearly lower than this one, of those found from seven collinear starts. The list's distances and energies, per La, are from rougher runs with fewer k-points, on the structure relaxed from parallel spins. With the two compared states relaxed and with the full k-points, the best other state lies 25 meV per La higher. Most of the moment lies outside the spheres of the atoms that count as magnetic, so these energies aren't couplings between those atoms' spins. One rougher run, whose opposed spins are slight within the atomic spheres, ended 1.5 meV per La below parallel spins, and isn't counted among the other states. So parallel spins may lead by less or not at all."]}}